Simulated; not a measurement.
{"formula": "BaCaV2O7", "space_group": "Pnma", "property": "surface energy and band edges", "of": {"face": "(1 0 1)", "termination": "half a plane of O, with O at 0.91 Å, VO at 1.54 Å, O at 2.05 Å, BaVO2 at 2.36 Å, half a plane of O at 2.89 Å and O at 2.99 Å beneath it as cut"}, "method": {"name": "r²SCAN on a slab, with HSE06 for the band edges that are marked so", "program": "dft", "known_error": "In our tests on ten faces, ionisation energies were on average 0.4 eV off in HSE06 and 0.8 in r²SCAN, and up to 1.1 and 1.7 too low (MgO), and seven faces' affinities 0.3 and 0.4 eV off on average, and up to 0.9 and 1.2; the surface energy is untested."}, "notes": ["The band edges are the crystal's own, and leave out the face's states in the gap.", "The cut isn't flat, but goes round some atoms.", "The cut breaks 14.1 Ba–O (2.66 to 3.19 Å) bonds per nm², for the two new faces together.", "The slab is bare and stoichiometric. A learned potential (PET-OMat) chose its cut and starting positions, from which r²SCAN relaxed it, with its middle held. A reconstruction may have been missed.", "The remaining notes are on the crystal's structure and ground state.", "In our tests on thirteen oxides of pentavalent V, the gap in r²SCAN was from 13% narrower than the measured one to 30% wider, and more often wider."], "caution": "Some of these results are doubtful; see the notes after them.", "structure": {"cell": {"a": 15.481, "b": 5.786, "c": 7.418}, "sites": [["Ba", "4c", 0.2131, 0.25, 0.1376], ["Ca", "4c", 0.4463, 0.25, 0.3854], ["V", "4c", 0.1436, 0.25, 0.6615], ["V", "4c", 0.441, 0.25, 0.8051], ["O", "4c", 0.0369, 0.25, 0.559], ["O", "4c", 0.2237, 0.25, 0.5135], ["O", "4c", 0.3522, 0.25, 0.9261], ["O", "8d", 0.0587, 0.5197, 0.1596], ["O", "8d", 0.1545, 0.0164, 0.7969]], "relaxed_in": "r²SCAN", "starting_structure": "a calculated one from the Materials Project", "slab": {"atoms": 132, "thickness_A": 20.1, "surface_cell": {"a": 5.79, "b": 17.17, "gamma": 90.0}}}, "values": {"surface_energy_J_per_m2": 0.61, "ionisation_energy_eV": 8.47, "electron_affinity_eV": 4.85, "ionisation_energy_hse06_eV": 9.23, "electron_affinity_hse06_eV": 4.39, "gap_at_face_eV": 1.72, "filled_surface_states_above_valence_top_eV": 1.7, "empty_surface_states_below_conduction_bottom_eV": 0.21, "tensile_surface_stress_averaged_over_directions_N_per_m": 0.4, "outer_atoms_move_out_from_slab_middle_A": {"O": -0.01}}, "ground_state": {"method": "r²SCAN", "program": "dft", "energy_above_hull_meV_per_atom": 0, "magnetic_order": "none"}, "notes_on_the_results": {"notes": ["The surface energy isn't converged with thickness: a thinner slab gives 0.67 J/m².", "The gap at the face isn't converged with thickness: a thinner slab's is at most 1.21 eV.", "Another cut of this face gives 0.56 J/m²."]}, "run_times": {"this_property": ["The learned potential PET-OMat, first guess at the structure, which DFT may not use (44 atoms): 10 s on 4 vCPUs (AMD EPYC).", "The learned potential PET-OMat, screening and relaxations of candidate slabs, 4 runs: from 3.4 min (at most 128 atoms, 1 face) to 18 min (at most 200 atoms, 7 faces) on 16 vCPUs (AMD EPYC), summing to 38 min.", "r²SCAN relaxation in a fixed cell, 8 runs (cell with vacuum): from 31 s (44 atoms, 9 k-points, 6 steps) to 87 s (132 atoms, 3 k-points, 9 steps) on 16 vCPUs (AMD EPYC), summing to 7.2 min.", "r²SCAN single point, 13 runs: from 13 s (44 atoms, 32 k-points) to 1.8 min (132 atoms, 8 k-points, cell with vacuum) on 16 vCPUs, summing to 9.1 min.", "r²SCAN single point, 2 runs (44 atoms): 41 s (24 k-points) and 45 s (6 k-points, cell with vacuum) on 4 vCPUs.", "r²SCAN single point with band energies, 4 runs (cell with vacuum): from 2.1 min (88 atoms, 12 k-points, bands at 22 k-points) to 3.9 min (132 atoms, 8 k-points, bands at 18 k-points) on 16 vCPUs (AMD EPYC), summing to 11 min.", "r²SCAN single point with band energies, 2 runs (44 atoms, bands at 1 k-point): 25 s (8 k-points) and 32 s (18 k-points) on 4 vCPUs (Intel Xeon).", "HSE06 single point with band energies (44 atoms, 8 k-points, bands at 3 k-points): 32 s on 16 vCPUs (AMD EPYC).", "HSE06 single point, 4 runs (cell with vacuum): from 62 s (44 atoms, 6 k-points) to 2.8 min (88 atoms, 3 k-points) on 16 vCPUs (AMD EPYC), summing to 8.3 min.", "Together these used 20 vCPU-hours.", "These runs were for 4 cuts of its faces together."]}}